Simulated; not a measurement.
{"material": "TiIr on Ge(111)", "family": "metallic compounds on silicon and germanium", "design": {"semiconductor": "Ge", "face": "(111)", "contact": "TiIr"}, "name": "TiIr on Ge(111)", "semiconductor": "Ge", "semiconductor_face": "(111)", "contact": "TiIr", "contact_structure": "relaxed from COD 1523519", "contact_space_group": "P4/mmm", "spin": "none, so any magnetic order is left out", "terminating_element": null, "segregated_element": null, "method": "Periodic cells of alternating semiconductor and contact, each with two interfaces and its own orientation of the contact, which takes the strain. The learned potential PET-MAD chose each cell's endings and arrangement. Our DFT code then relaxed all but the semiconductor's middle in r²SCAN (PAW, 480 eV). A barrier joins r²SCAN's Fermi level to the bulk's HSE06 band edges through the electrostatic potential in that middle, with spin–orbit coupling in the valence edge. It and the interface energy are means of the cell's two interfaces. The interface energy is against the bulk semiconductor and the strained contact, whose strain energy is the learned potential's, at the chemical potentials given, which are in the middle of any range that is left free, and against the pure element for any added atoms. That with no reservoir has each cell at the potentials that favour it least, of those that the two crystals allow. A relaxation has settled once its forces are under 0.12 eV/Å and the next step promises under 0.03 eV, or once they are under 0.35 eV/Å and two steps have gained under 0.03 eV.", "check_against_measurements": {"summary": "This method failed its comparison with measurements on such contacts. Against published barriers of 12 compound contacts on Si and Ge, half of them sputtered nitrides and most with one reading, it was 0.30 eV off (root mean square). The difference between two contacts was 0.36 eV off, which is worse than the 0.26 eV of predicting none, and had the right sign in only 7 of 18 pairs that differ by 0.2 eV or more. Three of the nitrides, including the worst miss, had an amorphous layer at the interface, which the calculation lacks, but it fails without them too. SiGe and interface energies are unchecked. So these values are this method's, and aren't known to be a real contact's.", "properties": {}}, "known_limit": "In the comparison with measurements, six of the seven contacts on Ge whose electron barriers were calculated under 0.35 eV measure 0.49 to 0.60 eV. So a low calculated electron barrier on Ge, or a high one for holes, is probably not a real contact's.", "notes": ["every interface is clean and at 0 K; the search lets the outer 3 to 4 Å of each crystal mix, which for a reactive metal can take up most or all of the contact, as that may be only 11 Å thick", "the search is short and can miss the lowest arrangement, and the barriers have no image lowering or band bending", "the k-mesh is shifted to leave out the zone's centre, so states at a band's very edge aren't sampled; a negative barrier means that the Fermi level lies in the band, and its size is rough", "VASP supplied the band edges' small steps from the k-mesh to the true extrema, and the spin–orbit shift"], "caution": "Some of these results are doubtful; see the notes after them.", "electron_barrier_eV": 0.53, "hole_barrier_eV": 0.12, "hse06_band_gap_eV": 0.65, "interface_energy_J_per_m2": 0.68, "interface_energy_with_no_reservoir_J_per_m2": 1.25, "values_are": "means over the cells", "cells_without_a_result": 0, "barrier_standard_error_eV": 0.08, "barrier_standard_error_is": "from these cells' scatter", "chemical_potentials_against_the_elements_eV": {"Ge": 0.0, "Ti": -0.94, "Ir": -0.94}, "cells": [{"contact_face": "(100)", "contact_strains_percent": [2.9, 0.1], "area_angstrom2": 41.8, "formula": "Ge42Ir20Ti16", "electron_barrier_eV": 0.7, "hole_barrier_eV": -0.04, "interface_energy_J_per_m2": 0.8, "k_mesh": [4, 4, 1], "largest_force_eV_per_angstrom": 0.067, "relaxation_settled": true, "thickest_mixed_layer_angstrom": 0.0, "contact_atoms": 36, "contact_atoms_over_3.6_angstrom_from_the_semiconductors": 20, "structure_from_the_learned_potential": {"lattice_angstrom": [[0.0, 6.951, 0.0], [-6.02, -3.476, 0.0], [-0.827, -3.504, 36.291]], "species": ["Ir", "Ir", "Ir", "Ir", "Ti", "Ti", "Ti", "Ti", "Ir", "Ir", "Ir", "Ir", "Ge", "Ge", "Ge", "Ge", "Ge", "Ge", "Ge", "Ge", "Ge", "Ge", "Ge", "Ge", "Ge", "Ge", "Ge", "Ge", "Ge", "Ge", "Ge", "Ge", "Ge", "Ge", "Ge", "Ge", "Ge", "Ge", "Ge", "Ge", "Ge", "Ge", "Ge", "Ge", "Ge", "Ge", "Ge", "Ge", "Ge", "Ge", "Ge", "Ge", "Ge", "Ge", "Ir", "Ir", "Ir", "Ir", "Ti", "Ti", "Ti", "Ti", "Ir", "Ir", "Ir", "Ir", "Ti", "Ti", "Ti", "Ti", "Ir", "Ir", "Ir", "Ir", "Ti", "Ti", "Ti", "Ti"], "cartesian_positions_angstrom": [[-0.546, 5.387, -15.245], [-0.546, 1.59, -15.236], [-3.532, -1.864, -15.27], [-3.534, 1.892, -15.259], [-1.88, 3.485, -13.901], [-5.076, 3.495, -13.702], [-4.809, 0.019, -13.872], [-1.976, 0.022, -13.291], [-0.355, 4.944, -12.365], [-3.468, -1.973, -12.377], [-0.334, 2.056, -12.342], [-3.488, 2.029, -12.35], [-5.807, 3.485, -11.091], [-4.319, 0.015, -11.156], [-1.946, 3.501, -10.994], [-5.978, 3.471, -8.617], [-4.048, 0.001, -8.664], [-1.996, 3.484, -8.553], [-2.009, 1.144, -7.824], [-6.007, 1.166, -7.772], [-4.007, -2.294, -7.782], [-2.007, 1.158, -5.325], [-4.013, -2.317, -5.325], [0.0, 4.634, -5.325], [0.0, 2.317, -4.506], [-2.007, 5.793, -4.506], [-4.013, 2.317, -4.506], [0.0, 2.317, -2.048], [-2.007, -1.158, -2.048], [-4.013, 2.317, -2.048], [-4.013, 0.0, -1.229], [0.0, 6.951, -1.229], [-2.007, 3.476, -1.229], [-4.013, 0.0, 1.229], [0.0, 0.0, 1.229], [-2.007, 3.476, 1.229], [-2.007, 1.158, 2.048], [-4.013, 4.634, 2.048], [0.0, 4.634, 2.048], [-2.007, 1.158, 4.506], [-4.013, -2.317, 4.506], [0.0, 4.634, 4.506], [0.0, 2.317, 5.325], [-2.007, 5.793, 5.325], [-4.013, 2.317, 5.325], [-4.018, 2.295, 7.788], [-2.027, 5.79, 7.769], [-6.01, -1.148, 7.816], [-6.037, 3.465, 8.554], [-2.035, 3.483, 8.6], [-3.986, 0.0, 8.677], [-6.125, 3.464, 10.991], [-2.129, 3.476, 11.068], [-3.704, -0.006, 11.175], [-1.733, 1.436, 12.341], [-4.623, -1.992, 12.369], [-4.636, 1.964, 12.384], [-1.73, 5.502, 12.356], [-0.077, 3.466, 13.332], [-3.024, 3.466, 13.657], [-3.269, -0.004, 13.943], [-0.199, 6.949, 13.869], [-1.535, 1.877, 15.232], [-4.581, -1.91, 15.272], [-1.534, 5.047, 15.237], [-4.584, 1.891, 15.276], [0.165, 3.467, 16.524], [-0.207, 6.943, 16.812], [-3.042, 3.466, 16.689], [-2.991, -0.009, 16.713], [-4.492, 1.841, 18.155], [-4.49, -1.869, 18.159], [-1.469, 4.986, 18.15], [-1.47, 1.939, 18.146], [0.177, 3.464, 19.542], [-0.054, 6.941, 19.664], [-3.048, 3.463, 19.789], [-2.82, -0.01, 19.417]]}, "structure_relaxed_in_r2scan": {"lattice_angstrom": [[0.0, 6.951, 0.0], [-6.02, -3.476, 0.0], [-0.72, -3.504, 36.154]], "species": ["Ir", "Ir", "Ir", "Ir", "Ti", "Ti", "Ti", "Ti", "Ir", "Ir", "Ir", "Ir", "Ge", "Ge", "Ge", "Ge", "Ge", "Ge", "Ge", "Ge", "Ge", "Ge", "Ge", "Ge", "Ge", "Ge", "Ge", "Ge", "Ge", "Ge", "Ge", "Ge", "Ge", "Ge", "Ge", "Ge", "Ge", "Ge", "Ge", "Ge", "Ge", "Ge", "Ge", "Ge", "Ge", "Ge", "Ge", "Ge", "Ge", "Ge", "Ge", "Ge", "Ge", "Ge", "Ir", "Ir", "Ir", "Ir", "Ti", "Ti", "Ti", "Ti", "Ir", "Ir", "Ir", "Ir", "Ti", "Ti", "Ti", "Ti", "Ir", "Ir", "Ir", "Ir", "Ti", "Ti", "Ti", "Ti"], "cartesian_positions_angstrom": [[-0.6, 5.413, -15.18], [-0.589, 1.551, -15.168], [-3.607, -1.857, -15.206], [-3.598, 1.869, -15.187], [-1.897, 3.475, -13.933], [-5.103, 3.492, -13.673], [-4.836, 0.001, -13.807], [-1.996, 0.019, -13.244], [-0.397, 4.941, -12.347], [-3.492, -1.97, -12.361], [-0.383, 2.06, -12.295], [-3.506, 2.04, -12.316], [-5.686, 3.476, -11.073], [-4.361, 0.016, -11.111], [-1.982, 3.518, -10.959], [-5.99, 3.493, -8.617], [-4.051, 0.02, -8.646], [-2.006, 3.504, -8.536], [-2.006, 1.16, -7.826], [-6.006, 1.18, -7.77], [-4.011, -2.287, -7.776], [-2.007, 1.158, -5.325], [-4.013, -2.317, -5.325], [0.0, 4.634, -5.325], [0.0, 2.317, -4.506], [-2.007, 5.793, -4.506], [-4.013, 2.317, -4.506], [0.0, 2.317, -2.048], [-2.007, -1.158, -2.048], [-4.013, 2.317, -2.048], [-4.013, 0.0, -1.229], [0.0, 6.951, -1.229], [-2.007, 3.476, -1.229], [-4.013, 0.0, 1.229], [0.0, 0.0, 1.229], [-2.007, 3.476, 1.229], [-2.007, 1.158, 2.048], [-4.013, 4.634, 2.048], [0.0, 4.634, 2.048], [-2.007, 1.158, 4.506], [-4.013, -2.317, 4.506], [0.0, 4.634, 4.506], [0.0, 2.317, 5.325], [-2.007, 5.793, 5.325], [-4.013, 2.317, 5.325], [-4.032, 2.281, 7.782], [-2.042, 5.778, 7.776], [-6.03, -1.157, 7.829], [-6.037, 3.447, 8.539], [-2.052, 3.46, 8.612], [-3.995, -0.017, 8.681], [-6.096, 3.442, 10.966], [-2.354, 3.465, 11.067], [-3.682, -0.023, 11.166], [-1.705, 1.409, 12.312], [-4.595, -2.024, 12.348], [-4.593, 1.971, 12.363], [-1.707, 5.492, 12.346], [-0.03, 3.457, 13.312], [-2.986, 3.456, 13.654], [-3.222, -0.005, 13.967], [-0.17, 6.94, 13.848], [-1.497, 1.914, 15.177], [-4.549, -1.923, 15.221], [-1.475, 5.004, 15.183], [-4.545, 1.903, 15.229], [0.214, 3.451, 16.48], [-0.174, 6.938, 16.735], [-2.986, 3.46, 16.646], [-2.98, -0.017, 16.698], [-4.478, 1.895, 18.098], [-4.472, -1.924, 18.101], [-1.43, 4.989, 18.09], [-1.433, 1.929, 18.087], [0.223, 3.456, 19.442], [-0.049, 6.944, 19.601], [-3.017, 3.467, 19.728], [-2.849, -0.009, 19.307]]}}, {"contact_face": "(110)", "contact_strains_percent": [0.1, -3.0], "area_angstrom2": 55.8, "formula": "Ge65Ir27Ti28", "electron_barrier_eV": 0.44, "hole_barrier_eV": 0.21, "interface_energy_J_per_m2": 0.68, "rough_electron_barriers_at_the_semiconductors_upper_and_lower_faces_from_the_field_in_its_middle_eV": [0.6, 0.28], "k_mesh": [4, 4, 1], "largest_force_eV_per_angstrom": 0.085, "relaxation_settled": true, "thickest_mixed_layer_angstrom": 2.1, "contact_atoms": 55, "contact_atoms_over_3.6_angstrom_from_the_semiconductors": 32, "structure_from_the_learned_potential": {"lattice_angstrom": [[8.027, 0.0, 0.0], [-4.013, 6.951, 0.0], [-1.99, -0.751, 41.115]], "species": ["Ti", "Ti", "Ti", "Ti", "Ir", "Ir", "Ir", "Ir", "Ge", "Ir", "Ir", "Ir", "Ti", "Ti", "Ti", "Ti", "Ge", "Ge", "Ge", "Ge", "Ge", "Ge", "Ge", "Ge", "Ge", "Ge", "Ge", "Ge", "Ge", "Ge", "Ge", "Ge", "Ge", "Ge", "Ge", "Ge", "Ge", "Ge", "Ge", "Ge", "Ge", "Ge", "Ge", "Ge", "Ge", "Ge", "Ge", "Ge", "Ge", "Ge", "Ge", "Ge", "Ge", "Ge", "Ge", "Ge", "Ge", "Ge", "Ge", "Ge", "Ge", "Ge", "Ge", "Ge", "Ge", "Ge", "Ge", "Ge", "Ge", "Ge", "Ge", "Ge", "Ge", "Ge", "Ge", "Ge", "Ge", "Ge", "Ge", "Ir", "Ti", "Ti", "Ti", "Ti", "Ir", "Ge", "Ir", "Ir", "Ir", "Ir", "Ti", "Ti", "Ti", "Ir", "Ir", "Ti", "Ti", "Ti", "Ti", "Ti", "Ir", "Ir", "Ir", "Ir", "Ti", "Ti", "Ti", "Ti", "Ir", "Ir", "Ir", "Ir", "Ti", "Ti", "Ti", "Ti", "Ir", "Ir", "Ir", "Ir"], "cartesian_positions_angstrom": [[-1.576, 3.889, -16.418], [2.488, 3.678, -16.409], [6.491, 0.143, -16.35], [2.432, 0.392, -16.339], [4.467, 5.531, -16.42], [0.43, 5.558, -16.418], [4.541, 1.942, -16.4], [0.377, 2.007, -16.323], [6.421, 2.011, -14.529], [-1.552, 5.74, -14.407], [2.473, 5.277, -14.412], [2.485, 2.077, -14.386], [0.328, 3.809, -14.153], [4.631, 3.873, -14.099], [4.566, 0.155, -13.98], [0.292, 0.205, -13.907], [3.774, 2.197, -12.076], [-1.911, 5.699, -11.979], [2.137, 5.641, -11.987], [0.036, 2.309, -11.963], [5.922, 3.347, -11.187], [0.081, 6.868, -11.093], [-3.938, 6.907, -11.081], [1.976, 3.405, -10.922], [5.97, 3.473, -8.695], [0.058, 6.941, -8.628], [0.041, 0.02, -8.617], [2.001, 3.482, -8.512], [-0.044, 4.619, -7.799], [6.049, 1.182, -7.798], [2.058, 1.153, -7.784], [4.018, 4.65, -7.78], [2.007, 1.158, -5.325], [0.0, 4.634, -5.325], [6.02, 1.158, -5.325], [4.013, 4.634, -5.325], [4.013, 2.317, -4.506], [2.007, 5.793, -4.506], [0.0, 2.317, -4.506], [-2.007, 5.793, -4.506], [4.013, 2.317, -2.048], [2.007, 5.793, -2.048], [0.0, 2.317, -2.048], [-2.007, 5.793, -2.048], [-2.007, 3.476, -1.229], [-4.013, 6.951, -1.229], [2.007, 3.476, -1.229], [0.0, 6.951, -1.229], [6.02, 3.476, 1.229], [4.013, 6.951, 1.229], [2.007, 3.476, 1.229], [0.0, 6.951, 1.229], [0.0, 4.634, 2.048], [2.007, 1.158, 2.048], [4.013, 4.634, 2.048], [6.02, 1.158, 2.048], [0.0, 4.634, 4.506], [2.007, 1.158, 4.506], [4.013, 4.634, 4.506], [6.02, 1.158, 4.506], [2.007, 5.793, 5.325], [4.013, 2.317, 5.325], [-2.007, 5.793, 5.325], [0.0, 2.317, 5.325], [0.025, 2.311, 7.776], [4.044, 2.291, 7.787], [1.962, 5.807, 7.793], [-2.019, 5.802, 7.8], [3.979, 6.95, 8.564], [2.046, 3.472, 8.594], [-1.976, 3.47, 8.591], [3.974, 0.005, 8.703], [7.812, 0.071, 10.994], [6.042, 3.29, 11.029], [2.034, 3.52, 11.054], [4.076, 0.157, 11.204], [4.139, 4.706, 11.869], [-0.006, 4.686, 11.873], [1.776, 1.176, 11.93], [6.059, 1.114, 12.275], [-1.683, 3.243, 13.735], [2.551, 3.119, 13.868], [2.353, 6.307, 13.967], [-1.382, 6.457, 13.945], [0.419, 1.258, 14.216], [4.574, 1.301, 14.381], [4.538, 4.971, 14.311], [0.498, 4.544, 14.315], [2.537, 1.385, 16.224], [6.421, 1.234, 16.264], [0.388, 2.903, 16.194], [-3.531, 6.594, 16.26], [4.559, 3.152, 16.214], [-1.532, 4.802, 16.326], [2.469, 4.634, 16.326], [0.467, 6.384, 16.277], [2.416, 6.463, 18.365], [-1.485, 6.515, 18.376], [-1.598, 3.015, 18.408], [2.524, 3.011, 18.393], [4.484, 4.795, 18.412], [0.46, 4.603, 18.414], [0.465, 1.337, 18.379], [4.479, 1.314, 18.377], [0.471, 6.459, 20.438], [-3.559, 6.51, 20.437], [4.493, 3.044, 20.558], [0.445, 2.991, 20.56], [2.47, 4.72, 20.499], [-1.541, 4.759, 20.505], [6.476, 1.275, 20.495], [2.477, 1.291, 20.499], [-1.485, 6.491, 22.576], [2.411, 6.488, 22.576], [2.529, 3.004, 22.628], [-1.601, 3.016, 22.645], [0.464, 4.702, 22.596], [4.476, 4.901, 22.59], [4.489, 1.238, 22.618], [0.455, 1.21, 22.618]]}, "structure_relaxed_in_r2scan": {"lattice_angstrom": [[8.027, 0.0, 0.0], [-4.013, 6.951, 0.0], [-1.935, -0.679, 41.014]], "species": ["Ti", "Ti", "Ti", "Ti", "Ir", "Ir", "Ir", "Ir", "Ge", "Ir", "Ir", "Ir", "Ti", "Ti", "Ti", "Ti", "Ge", "Ge", "Ge", "Ge", "Ge", "Ge", "Ge", "Ge", "Ge", "Ge", "Ge", "Ge", "Ge", "Ge", "Ge", "Ge", "Ge", "Ge", "Ge", "Ge", "Ge", "Ge", "Ge", "Ge", "Ge", "Ge", "Ge", "Ge", "Ge", "Ge", "Ge", "Ge", "Ge", "Ge", "Ge", "Ge", "Ge", "Ge", "Ge", "Ge", "Ge", "Ge", "Ge", "Ge", "Ge", "Ge", "Ge", "Ge", "Ge", "Ge", "Ge", "Ge", "Ge", "Ge", "Ge", "Ge", "Ge", "Ge", "Ge", "Ge", "Ge", "Ge", "Ge", "Ir", "Ti", "Ti", "Ti", "Ti", "Ir", "Ge", "Ir", "Ir", "Ir", "Ir", "Ti", "Ti", "Ti", "Ir", "Ir", "Ti", "Ti", "Ti", "Ti", "Ti", "Ir", "Ir", "Ir", "Ir", "Ti", "Ti", "Ti", "Ti", "Ir", "Ir", "Ir", "Ir", "Ti", "Ti", "Ti", "Ti", "Ir", "Ir", "Ir", "Ir"], "cartesian_positions_angstrom": [[-1.599, 3.797, -16.476], [2.39, 3.638, -16.432], [6.397, 0.104, -16.31], [2.393, 0.341, -16.257], [4.428, 5.586, -16.388], [0.364, 5.565, -16.39], [4.455, 1.842, -16.334], [0.324, 1.83, -16.298], [6.384, 1.955, -14.512], [-1.603, 5.637, -14.398], [2.408, 5.258, -14.397], [2.406, 2.048, -14.326], [0.274, 3.814, -14.26], [4.56, 3.825, -14.33], [4.502, 0.137, -13.925], [0.258, 0.155, -13.887], [3.851, 2.276, -12.115], [-1.862, 5.724, -11.978], [2.173, 5.676, -11.996], [0.113, 2.304, -12.03], [5.996, 3.388, -11.178], [0.12, 6.921, -11.092], [-3.896, 6.939, -11.075], [2.029, 3.451, -10.94], [6.014, 3.481, -8.676], [0.074, 6.968, -8.617], [0.049, 0.024, -8.601], [2.021, 3.497, -8.52], [-0.014, 4.644, -7.796], [6.063, 1.194, -7.791], [2.061, 1.168, -7.786], [4.042, 4.65, -7.784], [2.007, 1.158, -5.325], [0.0, 4.634, -5.325], [6.02, 1.158, -5.325], [4.013, 4.634, -5.325], [4.013, 2.317, -4.506], [2.007, 5.793, -4.506], [0.0, 2.317, -4.506], [-2.007, 5.793, -4.506], [4.013, 2.317, -2.048], [2.007, 5.793, -2.048], [0.0, 2.317, -2.048], [-2.007, 5.793, -2.048], [-2.007, 3.476, -1.229], [-4.013, 6.951, -1.229], [2.007, 3.476, -1.229], [0.0, 6.951, -1.229], [6.02, 3.476, 1.229], [4.013, 6.951, 1.229], [2.007, 3.476, 1.229], [0.0, 6.951, 1.229], [0.0, 4.634, 2.048], [2.007, 1.158, 2.048], [4.013, 4.634, 2.048], [6.02, 1.158, 2.048], [0.0, 4.634, 4.506], [2.007, 1.158, 4.506], [4.013, 4.634, 4.506], [6.02, 1.158, 4.506], [2.007, 5.793, 5.325], [4.013, 2.317, 5.325], [-2.007, 5.793, 5.325], [0.0, 2.317, 5.325], [0.02, 2.292, 7.78], [4.048, 2.268, 7.785], [1.961, 5.788, 7.795], [-2.031, 5.791, 7.808], [3.966, 6.936, 8.597], [2.051, 3.447, 8.569], [-1.979, 3.454, 8.596], [3.968, -0.019, 8.693], [7.835, 0.048, 11.044], [6.106, 3.222, 11.037], [2.101, 3.465, 11.033], [4.116, 0.119, 11.19], [4.217, 4.671, 11.87], [0.076, 4.639, 11.897], [1.84, 1.131, 11.928], [6.062, 1.069, 12.324], [-1.69, 3.264, 13.73], [2.481, 3.146, 13.812], [2.35, 6.354, 14.115], [-1.454, 6.485, 14.08], [0.378, 1.225, 14.178], [4.556, 1.342, 14.377], [4.504, 4.983, 14.299], [0.453, 4.65, 14.332], [2.528, 1.48, 16.159], [6.419, 1.312, 16.238], [0.383, 2.923, 16.115], [-3.56, 6.599, 16.322], [4.525, 3.177, 16.186], [-1.546, 4.769, 16.307], [2.431, 4.603, 16.294], [0.444, 6.442, 16.37], [2.441, 6.476, 18.297], [-1.545, 6.554, 18.305], [-1.564, 3.036, 18.396], [2.461, 3.033, 18.392], [4.451, 4.667, 18.381], [0.446, 4.604, 18.38], [0.462, 1.438, 18.327], [4.462, 1.431, 18.345], [0.449, 6.498, 20.287], [-3.566, 6.527, 20.282], [4.463, 3.047, 20.623], [0.444, 3.026, 20.636], [2.452, 4.74, 20.46], [-1.56, 4.753, 20.45], [6.475, 1.323, 20.446], [2.458, 1.321, 20.462], [-1.552, 6.508, 22.469], [2.455, 6.512, 22.464], [2.478, 3.038, 22.654], [-1.577, 3.014, 22.653], [0.456, 4.874, 22.54], [4.467, 4.939, 22.527], [4.464, 1.164, 22.564], [0.45, 1.169, 22.578]]}}, {"contact_face": "(001)", "contact_strains_percent": [0.8, -3.0], "area_angstrom2": 83.7, "formula": "Ge91Ir41Ti51", "electron_barrier_eV": 0.62, "hole_barrier_eV": 0.03, "interface_energy_J_per_m2": 0.55, "rough_electron_barriers_at_the_semiconductors_upper_and_lower_faces_from_the_field_in_its_middle_eV": [0.39, 0.84], "depth_of_the_deepest_atom_whose_bonding_differs_from_the_bulks_angstrom": 4.0, "k_mesh": [4, 4, 1], "largest_force_eV_per_angstrom": 0.11, "relaxation_settled": true, "thickest_mixed_layer_angstrom": 2.5, "contact_atoms": 92, "contact_atoms_over_3.6_angstrom_from_the_semiconductors": 57, "structure_from_the_learned_potential": {"lattice_angstrom": [[-8.027, 0.0, 0.0], [2.007, -10.427, 0.0], [-0.016, -3.466, 40.171]], "species": ["Ir", "Ir", "Ir", "Ir", "Ir", "Ir", "Ir", "Ir", "Ir", "Ir", "Ge", "Ti", "Ti", "Ti", "Ti", "Ti", "Ti", "Ti", "Ti", "Ti", "Ir", "Ge", "Ge", "Ge", "Ge", "Ge", "Ge", "Ge", "Ge", "Ge", "Ti", "Ge", "Ge", "Ge", "Ge", "Ge", "Ge", "Ge", "Ge", "Ge", "Ge", "Ge", "Ge", "Ge", "Ge", "Ge", "Ge", "Ge", "Ge", "Ge", "Ge", "Ge", "Ge", "Ge", "Ge", "Ge", "Ge", "Ge", "Ge", "Ge", "Ge", "Ge", "Ge", "Ge", "Ge", "Ge", "Ge", "Ge", "Ge", "Ge", "Ge", "Ge", "Ge", "Ge", "Ge", "Ge", "Ge", "Ge", "Ge", "Ge", "Ge", "Ge", "Ge", "Ge", "Ge", "Ge", "Ge", "Ge", "Ge", "Ge", "Ge", "Ge", "Ge", "Ge", "Ge", "Ge", "Ge", "Ge", "Ge", "Ge", "Ge", "Ge", "Ge", "Ti", "Ge", "Ge", "Ge", "Ge", "Ge", "Ge", "Ge", "Ge", "Ge", "Ti", "Ti", "Ti", "Ti", "Ti", "Ti", "Ti", "Ti", "Ti", "Ti", "Ir", "Ir", "Ir", "Ir", "Ir", "Ir", "Ir", "Ir", "Ir", "Ir", "Ti", "Ti", "Ti", "Ti", "Ti", "Ti", "Ti", "Ti", "Ti", "Ti", "Ir", "Ir", "Ir", "Ir", "Ir", "Ir", "Ir", "Ir", "Ir", "Ir", "Ti", "Ti", "Ti", "Ti", "Ti", "Ti", "Ti", "Ti", "Ti", "Ti", "Ir", "Ir", "Ir", "Ir", "Ir", "Ir", "Ir", "Ir", "Ir", "Ir", "Ti", "Ti", "Ti", "Ti", "Ti", "Ti", "Ti", "Ti", "Ti", "Ti"], "cartesian_positions_angstrom": [[-3.991, -2.265, -15.168], [-6.037, -0.129, -15.117], [-1.932, -0.127, -15.136], [-1.976, -8.436, -15.122], [0.04, -2.26, -14.884], [-1.989, -4.285, -14.906], [-5.996, -8.432, -14.65], [0.032, -6.414, -14.737], [-5.982, -4.296, -14.73], [-3.993, -6.406, -14.78], [-3.969, -0.143, -13.687], [0.02, -0.199, -13.376], [-0.01, -4.27, -13.171], [-5.726, -2.07, -13.162], [-2.24, -2.082, -13.164], [-2.012, -6.33, -13.078], [-5.985, -6.355, -12.994], [-3.722, -8.695, -13.082], [-3.953, -4.334, -13.006], [-0.242, -8.656, -13.069], [0.027, -2.187, -11.696], [-5.986, -8.58, -11.68], [-6.133, -3.991, -11.185], [-1.831, -4.031, -11.157], [-0.002, -6.392, -11.167], [-3.989, -6.456, -11.145], [-3.988, -2.543, -11.162], [-1.988, -8.025, -11.11], [-1.497, -0.266, -11.091], [-6.471, -0.264, -11.099], [-3.984, -0.07, -11.145], [-0.0, -0.02, -8.796], [-6.021, -3.547, -8.673], [-1.986, -3.557, -8.665], [-4.02, -6.923, -8.634], [0.013, -6.926, -8.653], [-4.005, -2.333, -7.83], [-2.001, -10.412, -8.594], [0.006, -2.33, -7.843], [0.017, -9.274, -7.789], [-4.023, -9.275, -7.794], [-6.021, -5.802, -7.762], [-1.999, -5.821, -7.765], [0.0, -2.317, -5.325], [0.0, -9.268, -5.325], [-4.013, -2.317, -5.325], [-4.013, -9.268, -5.325], [-6.02, -5.793, -5.325], [-2.007, -5.793, -5.325], [-6.02, -1.158, -4.506], [-6.02, -8.11, -4.506], [-2.007, -1.158, -4.506], [-2.007, -8.11, -4.506], [-4.013, -4.634, -4.506], [0.0, -4.634, -4.506], [-6.02, -1.158, -2.048], [-6.02, -8.11, -2.048], [-2.007, -1.158, -2.048], [-2.007, -8.11, -2.048], [-4.013, -4.634, -2.048], [0.0, -4.634, -2.048], [-4.013, 0.0, -1.229], [-4.013, -6.951, -1.229], [0.0, 0.0, -1.229], [0.0, -6.951, -1.229], [-2.007, -3.476, -1.229], [-6.02, -3.476, -1.229], [-4.013, 0.0, 1.229], [-4.013, -6.951, 1.229], [0.0, 0.0, 1.229], [0.0, -6.951, 1.229], [-2.007, -3.476, 1.229], [-6.02, -3.476, 1.229], [0.0, -9.268, 2.048], [-2.007, -5.793, 2.048], [-4.013, -9.268, 2.048], [-6.02, -5.793, 2.048], [0.0, -2.317, 2.048], [-4.013, -2.317, 2.048], [0.0, -9.268, 4.506], [-2.007, -5.793, 4.506], [-4.013, -9.268, 4.506], [-6.02, -5.793, 4.506], [0.0, -2.317, 4.506], [-4.013, -2.317, 4.506], [-6.02, -8.11, 5.325], [0.0, -4.634, 5.325], [-2.007, -8.11, 5.325], [-4.013, -4.634, 5.325], [-6.02, -1.158, 5.325], [-2.007, -1.158, 5.325], [-4.02, -4.627, 7.74], [0.002, -4.609, 7.748], [-6.008, -1.126, 7.753], [-2.042, -1.139, 7.763], [-2.01, -8.08, 7.838], [-2.02, -3.474, 8.526], [-6.01, -3.447, 8.528], [0.021, -6.859, 8.72], [-4.049, -6.871, 8.713], [-0.011, -0.17, 8.731], [-6.032, -8.176, 7.947], [-4.029, -0.083, 8.849], [-1.997, -7.995, 10.532], [-5.99, -3.46, 10.979], [-2.015, -3.597, 10.967], [0.034, -1.369, 10.983], [-0.098, -5.986, 11.093], [-4.018, -1.442, 11.051], [-3.915, -6.027, 11.075], [-6.012, -7.806, 11.521], [-0.128, -9.708, 11.194], [-3.866, -9.717, 11.19], [-5.99, -5.555, 12.815], [-0.023, -3.565, 12.741], [-3.967, -3.599, 12.81], [-2.031, -1.518, 12.834], [-5.969, -1.501, 12.896], [-2.029, -5.648, 12.857], [-6.002, -9.929, 12.976], [-3.835, -7.787, 13.089], [-0.175, -7.773, 13.06], [-2.007, -9.94, 13.102], [-6.018, -3.589, 14.601], [-1.986, -3.587, 14.662], [-4.002, -5.671, 14.74], [0.008, -5.647, 14.567], [-1.994, -7.766, 14.889], [-4.001, -1.522, 14.821], [0.005, -1.526, 14.601], [-6.022, -7.745, 14.474], [-4.022, -9.861, 14.837], [0.026, -9.864, 14.742], [0.182, -7.734, 16.47], [0.05, -3.619, 16.435], [-1.885, -5.64, 16.421], [-4.182, -7.735, 16.444], [-6.073, -9.856, 16.489], [-1.861, -1.561, 16.444], [-4.039, -3.613, 16.372], [-6.126, -5.657, 16.42], [-1.941, -9.872, 16.474], [-6.144, -1.559, 16.445], [-6.009, -7.763, 18.373], [-6.002, -3.6, 18.231], [0.017, -5.675, 18.344], [-2.001, -7.756, 18.023], [-4.001, -9.863, 18.113], [0.011, -1.524, 18.35], [-2.001, -3.601, 18.156], [-4.003, -5.668, 18.043], [0.012, -9.865, 18.266], [-4.001, -1.534, 18.032], [-0.138, -7.766, 19.945], [-0.027, -3.599, 19.962], [-2.153, -5.658, 19.957], [-3.858, -7.763, 19.942], [-5.95, -9.87, 19.957], [-2.168, -1.545, 19.974], [-3.964, -3.598, 19.987], [-5.854, -5.652, 19.973], [-2.06, -9.872, 19.937], [-5.838, -1.541, 19.966], [-6.01, -7.78, 21.56], [-6.0, -3.594, 21.748], [0.007, -5.693, 21.572], [-1.997, -7.791, 21.826], [-3.999, -9.854, 21.733], [0.015, -1.508, 21.567], [-2.002, -3.594, 21.808], [-3.992, -5.71, 21.882], [0.012, -9.852, 21.629], [-4.005, -1.483, 21.908], [0.132, -7.877, 23.503], [0.03, -3.574, 23.399], [-1.855, -5.775, 23.463], [-4.123, -7.877, 23.512], [-6.053, -9.823, 23.526], [-1.823, -1.399, 23.49], [-4.022, -3.581, 23.429], [-6.147, -5.788, 23.422], [-1.957, -9.801, 23.55], [-6.187, -1.394, 23.51]]}, "structure_relaxed_in_r2scan": {"lattice_angstrom": [[-8.027, 0.0, 0.0], [2.007, -10.427, 0.0], [-0.016, -3.45, 40.115]], "species": ["Ir", "Ir", "Ir", "Ir", "Ir", "Ir", "Ir", "Ir", "Ir", "Ir", "Ge", "Ti", "Ti", "Ti", "Ti", "Ti", "Ti", "Ti", "Ti", "Ti", "Ir", "Ge", "Ge", "Ge", "Ge", "Ge", "Ge", "Ge", "Ge", "Ge", "Ti", "Ge", "Ge", "Ge", "Ge", "Ge", "Ge", "Ge", "Ge", "Ge", "Ge", "Ge", "Ge", "Ge", "Ge", "Ge", "Ge", "Ge", "Ge", "Ge", "Ge", "Ge", "Ge", "Ge", "Ge", "Ge", "Ge", "Ge", "Ge", "Ge", "Ge", "Ge", "Ge", "Ge", "Ge", "Ge", "Ge", "Ge", "Ge", "Ge", "Ge", "Ge", "Ge", "Ge", "Ge", "Ge", "Ge", "Ge", "Ge", "Ge", "Ge", "Ge", "Ge", "Ge", "Ge", "Ge", "Ge", "Ge", "Ge", "Ge", "Ge", "Ge", "Ge", "Ge", "Ge", "Ge", "Ge", "Ge", "Ge", "Ge", "Ge", "Ge", "Ge", "Ti", "Ge", "Ge", "Ge", "Ge", "Ge", "Ge", "Ge", "Ge", "Ge", "Ti", "Ti", "Ti", "Ti", "Ti", "Ti", "Ti", "Ti", "Ti", "Ti", "Ir", "Ir", "Ir", "Ir", "Ir", "Ir", "Ir", "Ir", "Ir", "Ir", "Ti", "Ti", "Ti", "Ti", "Ti", "Ti", "Ti", "Ti", "Ti", "Ti", "Ir", "Ir", "Ir", "Ir", "Ir", "Ir", "Ir", "Ir", "Ir", "Ir", "Ti", "Ti", "Ti", "Ti", "Ti", "Ti", "Ti", "Ti", "Ti", "Ti", "Ir", "Ir", "Ir", "Ir", "Ir", "Ir", "Ir", "Ir", "Ir", "Ir", "Ti", "Ti", "Ti", "Ti", "Ti", "Ti", "Ti", "Ti", "Ti", "Ti"], "cartesian_positions_angstrom": [[-4.0, -2.259, -15.19], [-6.056, -0.148, -15.103], [-1.941, -0.146, -15.151], [-1.988, -8.463, -15.157], [0.029, -2.279, -14.866], [-1.999, -4.298, -14.884], [-6.008, -8.443, -14.683], [0.02, -6.434, -14.688], [-5.989, -4.312, -14.687], [-3.994, -6.421, -14.815], [-3.974, -0.138, -13.682], [0.004, -0.208, -13.408], [-0.022, -4.334, -13.134], [-5.717, -2.1, -13.191], [-2.265, -2.105, -13.191], [-2.032, -6.341, -13.059], [-5.965, -6.356, -12.998], [-3.722, -8.679, -13.082], [-3.957, -4.353, -12.998], [-0.251, -8.665, -13.062], [0.017, -2.201, -11.735], [-5.991, -8.596, -11.78], [-6.155, -3.971, -11.176], [-1.844, -3.999, -11.145], [-0.006, -6.437, -11.162], [-3.987, -6.466, -11.136], [-3.998, -2.514, -11.183], [-1.999, -8.047, -11.106], [-1.499, -0.309, -11.055], [-6.496, -0.306, -11.066], [-3.998, -0.062, -11.137], [-0.006, -0.024, -8.75], [-6.018, -3.53, -8.662], [-1.992, -3.54, -8.646], [-4.024, -6.92, -8.644], [0.019, -6.914, -8.653], [-4.008, -2.321, -7.808], [-2.001, -10.419, -8.614], [0.007, -2.337, -7.839], [0.002, -9.262, -7.793], [-4.013, -9.271, -7.797], [-6.017, -5.793, -7.759], [-2.002, -5.816, -7.769], [0.0, -2.317, -5.325], [0.0, -9.268, -5.325], [-4.013, -2.317, -5.325], [-4.013, -9.268, -5.325], [-6.02, -5.793, -5.325], [-2.007, -5.793, -5.325], [-6.02, -1.158, -4.506], [-6.02, -8.11, -4.506], [-2.007, -1.158, -4.506], [-2.007, -8.11, -4.506], [-4.013, -4.634, -4.506], [0.0, -4.634, -4.506], [-6.02, -1.158, -2.048], [-6.02, -8.11, -2.048], [-2.007, -1.158, -2.048], [-2.007, -8.11, -2.048], [-4.013, -4.634, -2.048], [0.0, -4.634, -2.048], [-4.013, 0.0, -1.229], [-4.013, -6.951, -1.229], [0.0, 0.0, -1.229], [0.0, -6.951, -1.229], [-2.007, -3.476, -1.229], [-6.02, -3.476, -1.229], [-4.013, 0.0, 1.229], [-4.013, -6.951, 1.229], [0.0, 0.0, 1.229], [0.0, -6.951, 1.229], [-2.007, -3.476, 1.229], [-6.02, -3.476, 1.229], [0.0, -9.268, 2.048], [-2.007, -5.793, 2.048], [-4.013, -9.268, 2.048], [-6.02, -5.793, 2.048], [0.0, -2.317, 2.048], [-4.013, -2.317, 2.048], [0.0, -9.268, 4.506], [-2.007, -5.793, 4.506], [-4.013, -9.268, 4.506], [-6.02, -5.793, 4.506], [0.0, -2.317, 4.506], [-4.013, -2.317, 4.506], [-6.02, -8.11, 5.325], [0.0, -4.634, 5.325], [-2.007, -8.11, 5.325], [-4.013, -4.634, 5.325], [-6.02, -1.158, 5.325], [-2.007, -1.158, 5.325], [-4.024, -4.617, 7.74], [0.007, -4.581, 7.747], [-5.964, -1.113, 7.758], [-2.044, -1.136, 7.761], [-2.007, -8.043, 7.842], [-2.028, -3.465, 8.548], [-6.001, -3.431, 8.548], [0.018, -6.832, 8.71], [-4.045, -6.858, 8.711], [0.005, -0.194, 8.709], [-6.034, -8.17, 7.955], [-3.995, -0.082, 8.898], [-1.99, -8.012, 10.507], [-5.999, -3.472, 10.998], [-2.026, -3.555, 10.997], [0.013, -1.317, 11.001], [-0.124, -5.995, 11.091], [-4.015, -1.455, 11.072], [-3.899, -6.026, 11.084], [-6.009, -7.802, 11.588], [-0.135, -9.704, 11.235], [-3.896, -9.657, 11.172], [-5.996, -5.569, 12.818], [-0.026, -3.585, 12.753], [-3.971, -3.634, 12.873], [-2.037, -1.52, 12.886], [-5.977, -1.496, 12.914], [-2.027, -5.624, 12.891], [-5.972, -9.91, 12.998], [-3.853, -7.77, 13.128], [-0.162, -7.761, 13.059], [-2.053, -9.917, 13.08], [-6.025, -3.594, 14.567], [-2.001, -3.589, 14.712], [-4.011, -5.675, 14.735], [0.012, -5.634, 14.53], [-1.992, -7.776, 14.847], [-4.01, -1.517, 14.785], [0.004, -1.55, 14.568], [-6.032, -7.734, 14.503], [-4.021, -9.867, 14.833], [0.026, -9.88, 14.603], [0.167, -7.786, 16.466], [0.088, -3.613, 16.41], [-1.864, -5.68, 16.4], [-4.17, -7.762, 16.447], [-6.133, -9.832, 16.479], [-1.86, -1.508, 16.432], [-4.104, -3.602, 16.353], [-6.143, -5.697, 16.407], [-1.871, -9.866, 16.462], [-6.162, -1.516, 16.44], [-6.011, -7.769, 18.38], [-6.018, -3.602, 18.249], [0.018, -5.686, 18.314], [-2.007, -7.756, 18.02], [-3.99, -9.861, 18.069], [0.006, -1.514, 18.335], [-2.01, -3.6, 18.025], [-4.006, -5.67, 17.992], [0.011, -9.865, 18.366], [-4.008, -1.535, 18.007], [-0.146, -7.749, 19.937], [-0.089, -3.606, 19.907], [-2.152, -5.633, 19.906], [-3.865, -7.747, 19.922], [-5.901, -9.871, 19.946], [-2.16, -1.561, 19.944], [-3.917, -3.615, 19.941], [-5.861, -5.661, 19.943], [-2.099, -9.878, 19.925], [-5.856, -1.559, 19.936], [-6.016, -7.774, 21.531], [-5.999, -3.599, 21.657], [0.004, -5.681, 21.532], [-2.005, -7.796, 21.795], [-4.0, -9.851, 21.755], [0.012, -1.526, 21.534], [-2.02, -3.596, 21.805], [-3.993, -5.719, 21.843], [0.013, -9.862, 21.551], [-4.014, -1.483, 21.849], [0.133, -7.894, 23.474], [0.035, -3.581, 23.336], [-1.841, -5.788, 23.424], [-4.128, -7.852, 23.492], [-6.104, -9.799, 23.511], [-1.831, -1.397, 23.431], [-4.053, -3.585, 23.362], [-6.16, -5.798, 23.389], [-1.918, -9.805, 23.519], [-6.203, -1.383, 23.461]]}}, {"contact_face": "(100)", "contact_strains_percent": [3.4, -5.1], "area_angstrom2": 69.7, "formula": "Ge70Ir35Ti30", "electron_barrier_eV": 0.36, "hole_barrier_eV": 0.3, "interface_energy_J_per_m2": 0.68, "k_mesh": [4, 4, 1], "largest_force_eV_per_angstrom": 0.097, "relaxation_settled": true, "thickest_mixed_layer_angstrom": 0.6, "contact_atoms": 65, "contact_atoms_over_3.6_angstrom_from_the_semiconductors": 36, "structure_from_the_learned_potential": {"lattice_angstrom": [[0.0, 6.951, 0.0], [-10.033, -3.476, 0.0], [-2.574, -2.147, 36.73]], "species": ["Ir", "Ir", "Ir", "Ir", "Ir", "Ir", "Ir", "Ti", "Ti", "Ti", "Ti", "Ti", "Ti", "Ti", "Ir", "Ir", "Ir", "Ir", "Ir", "Ir", "Ir", "Ge", "Ge", "Ge", "Ge", "Ge", "Ti", "Ge", "Ge", "Ge", "Ge", "Ge", "Ge", "Ge", "Ge", "Ge", "Ge", "Ge", "Ge", "Ge", "Ge", "Ge", "Ge", "Ge", "Ge", "Ge", "Ge", "Ge", "Ge", "Ge", "Ge", "Ge", "Ge", "Ge", "Ge", "Ge", "Ge", "Ge", "Ge", "Ge", "Ge", "Ge", "Ge", "Ge", "Ge", "Ge", "Ge", "Ge", "Ge", "Ge", "Ge", "Ge", "Ge", "Ge", "Ge", "Ge", "Ge", "Ge", "Ge", "Ge", "Ge", "Ge", "Ge", "Ge", "Ge", "Ge", "Ge", "Ti", "Ge", "Ge", "Ge", "Ge", "Ge", "Ir", "Ir", "Ir", "Ir", "Ir", "Ir", "Ir", "Ti", "Ti", "Ti", "Ti", "Ti", "Ti", "Ti", "Ir", "Ir", "Ir", "Ir", "Ir", "Ir", "Ir", "Ti", "Ti", "Ti", "Ti", "Ti", "Ti", "Ti", "Ir", "Ir", "Ir", "Ir", "Ir", "Ir", "Ir", "Ti", "Ti", "Ti", "Ti", "Ti", "Ti", "Ti"], "cartesian_positions_angstrom": [[-2.005, -0.343, -15.461], [-0.443, 4.208, -15.402], [-6.301, 0.124, -15.394], [-3.28, 2.278, -15.387], [-7.715, 2.62, -15.413], [-8.923, -1.676, -15.322], [-4.657, 4.782, -15.298], [-9.863, 3.031, -14.025], [-4.078, 0.113, -13.972], [-2.477, 4.469, -13.829], [-8.325, 0.443, -13.836], [-5.571, 2.654, -13.939], [-1.27, 2.032, -13.838], [-6.867, -1.934, -13.431], [-6.024, 0.516, -12.423], [-7.846, 2.638, -12.48], [-9.385, -1.867, -12.352], [-1.908, -0.15, -12.411], [-4.402, 5.008, -12.306], [-0.262, 4.412, -12.29], [-3.535, 2.188, -12.32], [-5.82, 3.247, -11.231], [-8.1, -0.078, -11.171], [-2.44, 4.113, -11.101], [-9.778, 3.004, -10.992], [-4.079, 0.128, -10.947], [-1.295, 1.812, -10.732], [-6.006, 3.421, -8.723], [-8.044, -0.003, -8.678], [-2.037, 3.546, -8.629], [-10.014, 3.467, -8.574], [-4.048, -0.012, -8.519], [-2.031, 1.166, -7.808], [-7.984, -2.319, -7.824], [-6.067, 1.156, -7.783], [-0.006, 4.619, -7.776], [-4.072, 4.603, -7.775], [-8.027, -2.317, -5.325], [-4.013, 4.634, -5.325], [-6.02, 1.158, -5.325], [0.0, 4.634, -5.325], [-2.007, 1.158, -5.325], [-6.02, -1.158, -4.506], [-2.007, 5.793, -4.506], [-4.013, 2.317, -4.506], [-8.027, 2.317, -4.506], [0.0, 2.317, -4.506], [-6.02, -1.158, -2.048], [-2.007, 5.793, -2.048], [-4.013, 2.317, -2.048], [-8.027, 2.317, -2.048], [0.0, 2.317, -2.048], [-4.013, 0.0, -1.229], [0.0, 6.951, -1.229], [-2.007, 3.476, -1.229], [-6.02, 3.476, -1.229], [-8.027, 0.0, -1.229], [-4.013, 0.0, 1.229], [0.0, 6.951, 1.229], [-2.007, 3.476, 1.229], [-6.02, 3.476, 1.229], [-8.027, 0.0, 1.229], [-2.007, 1.158, 2.048], [-8.027, -2.317, 2.048], [0.0, 4.634, 2.048], [-4.013, 4.634, 2.048], [-6.02, 1.158, 2.048], [-2.007, 1.158, 4.506], [-8.027, -2.317, 4.506], [0.0, 4.634, 4.506], [-4.013, 4.634, 4.506], [-6.02, 1.158, 4.506], [0.0, 2.317, 5.325], [-6.02, -1.158, 5.325], [-8.027, 2.317, 5.325], [-2.007, 5.793, 5.325], [-4.013, 2.317, 5.325], [-8.032, 2.349, 7.758], [-6.004, -1.142, 7.762], [-1.945, 5.797, 7.801], [-10.031, -1.158, 7.808], [-3.969, 2.367, 7.844], [-8.012, 0.029, 8.522], [-3.997, -0.014, 8.578], [-6.068, 3.524, 8.64], [-9.994, 3.479, 8.68], [-1.968, 3.501, 8.719], [-5.143, 1.868, 10.678], [-8.006, 0.133, 10.942], [-3.697, -0.475, 10.991], [-6.359, 4.106, 11.178], [-2.011, 3.453, 11.231], [-9.793, 3.328, 11.166], [-8.344, -1.944, 12.305], [-4.194, 4.407, 12.364], [-7.484, 2.176, 12.275], [-5.815, -0.114, 12.395], [-9.952, 0.471, 12.462], [-3.304, 1.62, 12.365], [-1.742, 6.071, 12.425], [-0.844, 1.604, 13.434], [-5.299, 2.157, 13.759], [-6.485, 4.563, 13.96], [-9.489, 2.665, 13.784], [-2.172, 3.918, 13.984], [-7.928, 0.058, 13.973], [-3.697, -0.463, 13.952], [-8.861, -2.163, 15.303], [-3.135, 1.797, 15.337], [0.009, 3.994, 15.424], [-4.398, 4.376, 15.413], [-7.403, 2.31, 15.365], [-1.479, 6.449, 15.37], [-5.748, -0.016, 15.446], [-5.249, 2.25, 16.811], [-6.676, 4.683, 16.843], [-9.439, 2.666, 16.877], [-2.248, 4.184, 16.902], [-7.935, 0.037, 16.962], [-0.962, 1.833, 16.698], [-3.601, -0.375, 16.948], [-3.132, 1.894, 18.33], [-4.517, 4.405, 18.338], [-7.362, 2.408, 18.398], [-0.056, 4.029, 18.379], [-5.737, 0.076, 18.392], [-8.922, -2.139, 18.337], [-1.423, 6.57, 18.396], [-5.19, 2.267, 19.861], [-6.717, 4.805, 19.746], [-9.4, 2.652, 20.047], [-2.336, 4.314, 19.746], [-8.003, 0.168, 19.903], [-0.948, 1.844, 19.79], [-3.634, -0.303, 19.927]]}, "structure_relaxed_in_r2scan": {"lattice_angstrom": [[0.0, 6.951, 0.0], [-10.033, -3.476, 0.0], [-2.53, -2.179, 36.608]], "species": ["Ir", "Ir", "Ir", "Ir", "Ir", "Ir", "Ir", "Ti", "Ti", "Ti", "Ti", "Ti", "Ti", "Ti", "Ir", "Ir", "Ir", "Ir", "Ir", "Ir", "Ir", "Ge", "Ge", "Ge", "Ge", "Ge", "Ti", "Ge", "Ge", "Ge", "Ge", "Ge", "Ge", "Ge", "Ge", "Ge", "Ge", "Ge", "Ge", "Ge", "Ge", "Ge", "Ge", "Ge", "Ge", "Ge", "Ge", "Ge", "Ge", "Ge", "Ge", "Ge", "Ge", "Ge", "Ge", "Ge", "Ge", "Ge", "Ge", "Ge", "Ge", "Ge", "Ge", "Ge", "Ge", "Ge", "Ge", "Ge", "Ge", "Ge", "Ge", "Ge", "Ge", "Ge", "Ge", "Ge", "Ge", "Ge", "Ge", "Ge", "Ge", "Ge", "Ge", "Ge", "Ge", "Ge", "Ge", "Ti", "Ge", "Ge", "Ge", "Ge", "Ge", "Ir", "Ir", "Ir", "Ir", "Ir", "Ir", "Ir", "Ti", "Ti", "Ti", "Ti", "Ti", "Ti", "Ti", "Ir", "Ir", "Ir", "Ir", "Ir", "Ir", "Ir", "Ti", "Ti", "Ti", "Ti", "Ti", "Ti", "Ti", "Ir", "Ir", "Ir", "Ir", "Ir", "Ir", "Ir", "Ti", "Ti", "Ti", "Ti", "Ti", "Ti", "Ti"], "cartesian_positions_angstrom": [[-2.068, -0.345, -15.416], [-0.513, 4.197, -15.343], [-6.365, 0.108, -15.354], [-3.323, 2.31, -15.347], [-7.777, 2.608, -15.424], [-8.969, -1.66, -15.301], [-4.74, 4.787, -15.267], [-9.918, 3.016, -14.032], [-4.117, 0.114, -13.94], [-2.576, 4.516, -13.801], [-8.38, 0.464, -13.835], [-5.616, 2.592, -13.996], [-1.301, 2.035, -13.821], [-6.878, -1.898, -13.397], [-6.091, 0.491, -12.419], [-7.83, 2.711, -12.554], [-9.415, -1.865, -12.346], [-1.911, -0.116, -12.418], [-4.42, 5.024, -12.224], [-0.318, 4.426, -12.299], [-3.539, 2.179, -12.343], [-5.818, 3.157, -11.229], [-8.192, -0.05, -11.156], [-2.45, 4.071, -11.076], [-9.764, 2.986, -11.002], [-4.101, 0.164, -10.934], [-1.339, 1.734, -10.681], [-6.013, 3.424, -8.741], [-8.055, -0.002, -8.677], [-2.06, 3.53, -8.601], [-10.022, 3.452, -8.584], [-4.06, -0.006, -8.526], [-2.04, 1.148, -7.782], [-7.996, -2.325, -7.828], [-6.07, 1.164, -7.776], [-0.017, 4.599, -7.771], [-4.084, 4.603, -7.773], [-8.027, -2.317, -5.325], [-4.013, 4.634, -5.325], [-6.02, 1.158, -5.325], [0.0, 4.634, -5.325], [-2.007, 1.158, -5.325], [-6.02, -1.158, -4.506], [-2.007, 5.793, -4.506], [-4.013, 2.317, -4.506], [-8.027, 2.317, -4.506], [0.0, 2.317, -4.506], [-6.02, -1.158, -2.048], [-2.007, 5.793, -2.048], [-4.013, 2.317, -2.048], [-8.027, 2.317, -2.048], [0.0, 2.317, -2.048], [-4.013, 0.0, -1.229], [0.0, 6.951, -1.229], [-2.007, 3.476, -1.229], [-6.02, 3.476, -1.229], [-8.027, 0.0, -1.229], [-4.013, 0.0, 1.229], [0.0, 6.951, 1.229], [-2.007, 3.476, 1.229], [-6.02, 3.476, 1.229], [-8.027, 0.0, 1.229], [-2.007, 1.158, 2.048], [-8.027, -2.317, 2.048], [0.0, 4.634, 2.048], [-4.013, 4.634, 2.048], [-6.02, 1.158, 2.048], [-2.007, 1.158, 4.506], [-8.027, -2.317, 4.506], [0.0, 4.634, 4.506], [-4.013, 4.634, 4.506], [-6.02, 1.158, 4.506], [0.0, 2.317, 5.325], [-6.02, -1.158, 5.325], [-8.027, 2.317, 5.325], [-2.007, 5.793, 5.325], [-4.013, 2.317, 5.325], [-8.018, 2.352, 7.746], [-5.995, -1.126, 7.759], [-1.924, 5.806, 7.794], [-10.031, -1.15, 7.808], [-3.966, 2.382, 7.828], [-8.006, 0.031, 8.52], [-3.969, -0.012, 8.57], [-6.057, 3.53, 8.629], [-9.963, 3.484, 8.69], [-1.968, 3.514, 8.724], [-5.134, 1.848, 10.639], [-8.008, 0.155, 10.93], [-3.676, -0.475, 10.989], [-6.345, 4.1, 11.151], [-2.046, 3.5, 11.206], [-9.734, 3.252, 11.157], [-8.33, -1.924, 12.245], [-4.208, 4.411, 12.337], [-7.46, 2.163, 12.277], [-5.804, -0.096, 12.403], [-9.993, 0.426, 12.475], [-3.299, 1.644, 12.345], [-1.705, 6.13, 12.46], [-0.811, 1.594, 13.391], [-5.282, 2.141, 13.752], [-6.511, 4.603, 13.94], [-9.488, 2.607, 13.806], [-2.199, 3.949, 13.985], [-7.939, 0.061, 13.97], [-3.718, -0.45, 13.92], [-8.915, -2.205, 15.259], [-3.122, 1.792, 15.31], [-0.024, 3.965, 15.384], [-4.414, 4.369, 15.355], [-7.372, 2.344, 15.326], [-1.499, 6.426, 15.352], [-5.768, -0.014, 15.403], [-5.213, 2.225, 16.76], [-6.695, 4.712, 16.787], [-9.436, 2.63, 16.853], [-2.279, 4.166, 16.871], [-7.96, 0.089, 16.923], [-0.949, 1.774, 16.658], [-3.636, -0.379, 16.906], [-3.121, 1.884, 18.29], [-4.578, 4.367, 18.274], [-7.297, 2.481, 18.32], [-0.116, 3.968, 18.29], [-5.738, 0.091, 18.326], [-8.92, -2.145, 18.276], [-1.45, 6.537, 18.325], [-5.192, 2.255, 19.79], [-6.72, 4.823, 19.694], [-9.414, 2.615, 19.944], [-2.367, 4.272, 19.652], [-8.022, 0.195, 19.77], [-0.941, 1.782, 19.721], [-3.652, -0.318, 19.854]]}}], "notes_on_the_results": {"notes": ["at hole barriers under 0.02 eV the Fermi level is inside r²SCAN's own valence band, whose holes may hold the barrier up", "in 2 of its 4 cells the two crystals have mixed, so the interface isn't abrupt: the barrier there is that of the mixed layer found, and not of the contact's own crystal and face, and the interface energy includes the heat of that reaction, as far as this thin cell and short search let it go", "the search could add or remove atoms at the chemical potentials given, as if from a reservoir, and the interface energy includes what that gained; had the two crystals been their only source, with pure elements left over, the same cells would give 1.25 J/m², or less if those elements reacted in turn"]}, "run_times": ["structure search with the learned potential PET-MAD, 4 runs (78 to 183 atoms): 326 to 721 s each on 16 vCPUs (AMD EPYC, Intel Xeon).", "r²SCAN relaxation in our DFT code, 4 runs (78 to 183 atoms): 126 to 605 s each on 16 vCPUs (AMD EPYC, Intel Xeon).", "r²SCAN single point in our DFT code (78 atoms): 414 s on 16 vCPUs (Intel Xeon).", "r²SCAN single point in our DFT code, 2 runs (120 to 135 atoms): 559 to 582 s each on 16 vCPUs (Intel Xeon).", "r²SCAN single point in our DFT code (183 atoms): 346 s on 60 vCPUs (AMD EPYC)."]}